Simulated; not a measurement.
{"formula": "NbGaSi", "space_group": "Cmcm", "property": "orbital make-up of the electronic states", "method": {"name": "r²SCAN, with Löwdin's projections of the states", "program": "our DFT code", "known_error": "In our tests on 61 crystals, our DFT code and VASP agreed within 0.05 eV on a centre and 1 point on a share nine times in ten, but another choice of orbitals often changes a share by 10 to 60% of itself, and typically moves a centre by 0.1 eV, or by 0.3 for an early metal's d and 0.7 for a metal's p."}, "notes": ["Our DFT code projects the states on free atoms' orbitals, made orthogonal by Löwdin's method, and our own script averages over energy, so counts and shares are approximate.", "A shell's centre is the mean energy of the middle 80% of its filled states, over all its element's atoms, and its marks are the means around their 10% and 90% points. Its count includes its share of the bonds, so a formally empty shell has one too.", "Energies are from the Fermi level, and states are counted down to −17 eV. A shell may have gaps between its marks, so its centre is a mean and needn't be a level. Weight in a distant band can pull a mark far out, and the centre too.", "Densities of states are of both spins, and are converged to about 5%, except beside narrow peaks and in dips. Those at the Fermi level are averaged over about 0.1 eV, so beside a steep edge they take in its tail.", "The rest of the states lies in shells that aren't named, such as most elements' outer s, or in no orbital, as between the atoms. Most metals' empty p shells aren't projected on, so their neighbours' counts and shares take in part of that weight."], "values": {"filled_shells": {"Nb 4d": {"electrons_per_atom": 4.6, "centre_eV": -2.89, "lower_mark_eV": -7.0, "upper_mark_eV": -0.8}, "Ga 4s": {"electrons_per_atom": 1.0, "centre_eV": -7.05, "lower_mark_eV": -10.5, "upper_mark_eV": -3.4}, "Ga 4p": {"electrons_per_atom": 2.1, "centre_eV": -4.02, "lower_mark_eV": -9.2, "upper_mark_eV": -1.3}, "Si 3p": {"electrons_per_atom": 2.6, "centre_eV": -4.52, "lower_mark_eV": -8.8, "upper_mark_eV": -2.3}}, "states_at_the_fermi_level_per_eV_per_atom": 0.22, "mean_states_per_eV_per_atom_in_ranges_from_the_fermi_level": {"−1.5 to 0 eV": 0.35, "−0.3 to 0 eV": 0.19, "0 to 0.3 eV": 0.22, "0 to 1.5 eV": 0.4}, "shares_at_the_fermi_level_percent": {"Nb 4d": 76, "Ga 4p": 13, "Si 3p": 7, "Ga 4s": 1, "the rest": 4}, "states_at_the_fermi_level_per_eV_per_atom_of_its_element": {"Nb 4d": 0.5, "Ga 4s": 0.003, "Ga 4p": 0.086, "Si 3p": 0.044}}, "structure": {"cell": {"a": 3.605, "b": 14.103, "c": 3.635}, "sites": [["Nb", "4c", 0, 0.0964, 0.25], ["Ga", "4c", 0, 0.7496, 0.25], ["Si", "4c", 0, 0.4423, 0.25]], "relaxed_in": "r²SCAN", "starting_structure": "a calculated one from the Alexandria database"}, "ground_state": {"method": "r²SCAN", "program": "our DFT code", "energy_above_hull_meV_per_atom": 0, "magnetic_order": "none"}, "notes_on_the_results": {"notes": ["Within 1.5 eV of the Fermi level the density of states, per eV and atom and averaged over about 0.1 eV, is highest (0.71) at the upper end of that range. Within 1.5 eV of the Fermi level it is lowest (0.18) at −0.25 eV."]}, "run_times": {"this_property": ["Our DFT code, r²SCAN single point with density of states (6 atoms, 10×10×10 k-mesh, 6,498-point k-mesh for the density of states): 22 s on 16 vCPUs (AMD EPYC)."]}}